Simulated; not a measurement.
{"formula": "Y2IrIn8", "space_group": "P4/mmm", "property": "Mössbauer parameters", "of": {"nucleus": "193Ir"}, "method": {"name": "r²SCAN", "program": "dft", "known_error": "These runs use's own PAW data, which differ from the ground state's."}, "notes": ["Spin–orbit coupling is left out, which can move the gradients at and beside Ir and In. In our tests it moved some heavy elements' by next to nothing, and Bi's in Bi₂Se₃ by over half."], "values": {"sites": {"Ir": {"isomer_shift_mm_per_s": -0.75, "quadrupole_splitting_mm_per_s": 0.57, "Vzz_1e21_V_per_m2": 3.7, "asymmetry": 0, "Vzz_axis": "along c"}}}, "structure": {"cell": {"a": 4.624, "c": 12.094}, "sites": [["Y", "2g", 0, 0, 0.308], ["Ir", "1a", 0, 0, 0], ["In", "2e", 0, 0.5, 0.5], ["In", "2h", 0.5, 0.5, 0.3074], ["In", "4i", 0, 0.5, 0.1229]], "relaxed_in": "r²SCAN", "starting_structure": "a calculated one, made by putting other elements into a structure from the Materials Project or the Crystallography Open Database and relaxing it with the learned potential PET-OMat"}, "ground_state": {"method": "r²SCAN", "program": "dft", "energy_above_hull_meV_per_atom": 0, "magnetic_order": "none"}, "notes_on_the_results": {"notes": ["The parameters are for atoms at rest. Velocities are for the γ ray of 73 keV. The splitting has the sign of eQVzz, for the ground level's tabulated quadrupole moment Q of +751 mb (Stone, IAEA, INDC(NDS)-0833, 2021).", "At Ir, a coarser mesh of k-points changes the quadrupole splitting by 0.05 mm/s.", "By Löwdin's projections in the DFT code, Ir's d orbitals hold 8.24 electrons, and dxy + dx²−y² − (dxz + dyz)/2 − dz² is +0.01, with z along the axis of Vzz. These counts move charge from anions to cations, so they compare only between sites with like neighbours, and to about 0.03 electron. A positive imbalance makes Vzz more positive, but uneven p orbitals, which aren't counted, often outweigh it.", "The isomer shift is against Ir metal, from the density at the nucleus by a straight line that is fitted to the measured shifts of 7 sites. So few sites make the known error itself unsure, and five of them are complex ions, which we calculated in salts of our own choice."]}, "run_times": {"this_property": ["r²SCAN single point with electric field gradients (11 atoms, 726 k-points): 59 s on 4 vCPUs (Intel Xeon).", "r²SCAN single point with electric field gradients on a coarser k-mesh as a check (11 atoms, 324 k-points): 29 s on 4 vCPUs (Intel Xeon).", "r²SCAN single point (11 atoms, 324 k-points): 32 s on 4 vCPUs (AMD EPYC).", "Together these used 8.0 vCPU-minutes."]}}